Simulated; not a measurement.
{"formula": "Cs2CaEuSb2", "space_group": "P-4m2", "property": "Bader charges", "method": {"name": "r²SCAN+rVV10, with Bader's analysis of the density", "program": "our DFT code", "known_error": "In our tests on over 100 crystals, our DFT code's and VASP's mean charges of an element differed by 0.01 e in the median, and by about 0.3 e at most, in perchlorates, where our DFT code's match a calculation with all the electrons."}, "notes": ["A Bader charge is not an oxidation state: in a salt it's usually smaller, and in an alloy it also counts how the atoms share the space.", "Our own script averages the atoms' charges, and gives any maximum of the density on a bond between two like atoms of a non-metal or metalloid to those atoms.", "The values leave out spin–orbit coupling.", "The remaining notes are on the crystal's structure and ground state.", "r²SCAN can make the volume of a compound of divalent Eu 5% too small.", "r²SCAN puts europium's filled 4f states too high, so the real gap may be much wider than r²SCAN's.", "With spin–orbit coupling a gap in r²SCAN+rVV10 is usually too narrow, so it needn't be nearer the real one than the gap without.", "r²SCAN+rVV10 can choose the wrong magnetic order, or give one to a crystal that really has none."], "values": {"mean_charges_e": {"Cs": 0.69, "Ca": 1.38, "Eu": 1.21, "Sb": -1.98}, "mean_basin_volumes_Å3": {"Cs": 44.9, "Ca": 17.2, "Eu": 25.2, "Sb": 64.4}}, "structure": {"cell": {"a": 5.485, "c": 8.763}, "sites": [["Cs", "2g", 0, 0.5, 0.367], ["Ca", "1a", 0, 0, 0], ["Eu", "1b", 0.5, 0.5, 0], ["Sb", "2g", 0, 0.5, 0.8092]], "relaxed_in": "r²SCAN+rVV10", "starting_structure": "a calculated one from the Open Quantum Materials Database"}, "ground_state": {"method": "r²SCAN+rVV10", "program": "our DFT code", "energy_above_hull_meV_per_atom": 2, "magnetic_order": "antiferromagnetic"}, "run_times": {"this_property": ["Our DFT code, r²SCAN+rVV10 single point with Bader charges (12 atoms, 96 k-points, spin-polarised): 48 s on 16 vCPUs (Intel Xeon)."]}}